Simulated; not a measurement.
{"formula": "Ba2FeIr3O12", "space_group": "R-3m", "property": "band gap", "method": {"name": "HSE06, without phonons or spin–orbit coupling", "program": "dft", "known_error": "In our tests on 44 magnetic insulators of 3d metals, HSE06 missed the measured gap, mostly an edge of absorption, by 0.7 eV on average, and was usually too wide."}, "notes": ["The least direct gap is taken within one spin.", "HSE06's band edges were sought on its k-mesh, at points where the ground state's bands lie at or near their edges, and where its own levels pointed to a narrower gap. So a place that symmetry doesn't fix is usually taken from those bands, and is only rough.", "HSE06 with spin–orbit coupling isn't set up here for magnets.", "Spin–orbit coupling, which is left out, may change this gap.", "Coordinates of k are in the reciprocal axes of the conventional cell.", "The remaining notes are on the crystal's structure and ground state.", "Without a U, r²SCAN can turn an insulating oxide or halide with moments into a metal.", "The magnetic orders were compared without spin–orbit coupling, which is strong on Ir, and can change which is lowest.", "r²SCAN can give a metal moments that are too large, or that the real one lacks, and can choose the wrong order."], "caution": "Some of these results are doubtful; see the notes after them.", "structure": {"cell": {"a": 7.031, "c": 16.877}, "sites": [["Ba", "6c", 0, 0, 0.3556], ["Fe", "3a", 0, 0, 0], ["Ir", "9d", 0.5, 0, 0.5], ["O", "18h", 0.1271, 0.8729, 0.9418], ["O", "18h", 0.1343, 0.8657, 0.2022]], "relaxed_in": "r²SCAN", "starting_structure": "a calculated one from the Alexandria database"}, "values": {"band_gap_eV": 0.41, "gap_type": "indirect", "valence_top_at": "zone-boundary point k = (0, 0.5, 1)", "conduction_bottom_at": "near k = (0.25, 0.25, 0)", "least_direct_gap_eV": 0.54, "least_direct_gap_at": "near k = (0.44, 0.12, 0.5)", "band_gap_with_spin_orbit_eV": null}, "ground_state": {"method": "r²SCAN", "program": "dft", "energy_above_hull_meV_per_atom": 37, "band_gap_eV": 0.0, "band_gap_with_spin_orbit_eV": 0.0, "magnetic_order": "ferrimagnetic", "kind_of_order_is_decided_in_this_method": false}, "notes_on_the_results": {"notes": ["Both edges belong to the minority spin.", "HSE06's state is the lower of two that were found with the d or f orbitals filled differently, by 16 meV per atom.", "HSE06 can hold up moments and open a false gap in a compound of a 4d or 5d metal that is really a metal, as many ruthenates and molybdates are.", "The remaining notes are on the crystal's structure and ground state.", "The crystal's relaxation moved far from the starting structure.", "The magnetic order is undecided, since the lowest states are too close to rank with confidence.", "Spin–orbit coupling takes the ground state's density of states at the Fermi level from 0.23 to 0.29 per eV per atom."]}, "run_times": {"this_property": ["HSE06 single point with band energies, 5 runs (18 atoms, 4×4×4 k-mesh, spin-polarised): from 93 s (bands at 7 k-points) to 2.2 min (bands at 15 k-points) on 16 vCPUs (AMD EPYC), summing to 9.3 min.", "PBEsol+U single point, 7 runs (18 atoms, 16 k-points, spin-polarised): 7 to 27 s each on 4 vCPUs, summing to 87 s.", "PBEsol+U search for the lowest filling of the orbitals (18 atoms, 16 k-points, spin-polarised, light settings): 46 s on 4 vCPUs (AMD EPYC).", "Together these used 2.6 vCPU-hours."]}}